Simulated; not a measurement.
{"formula": "NbCo6Al5", "space_group": "Cmmm", "property": "magnetic moments under pressure", "method": {"name": "r²SCAN, from cells of slightly less and more volume with the shape and atoms relaxed, at 0 K", "program": "dft", "known_error": "In our tests of r²SCAN on three strongly magnetic metals, the net moment's fall with pressure was within 12% of the measured one in two of them, but three times too small in YFe₂, and in 29 crystals whose d ln m/d ln V was 1 or more, another meta-GGA found no magnetic order in half, and typically differed by a factor of two in the rest."}, "notes": ["The remaining notes are on the crystal's structure and ground state.", "r²SCAN puts the magnetic metals Cr, Fe and Co too low in energy beside many of their compounds, so one that has been made can seem unstable, most of all where that element is among its competing phases.", "r²SCAN can give a metal moments that are too large, or that the real one lacks, and can choose the wrong order."], "values": {"log_moment_slope_with_log_volume": 2.3, "hydrostatic_bulk_modulus_GPa": 178}, "structure": {"cell": {"a": 4.118, "b": 12.365, "c": 5.672}, "sites": [["Nb", "2a", 0, 0, 0], ["Co", "4l", 0, 0.5, 0.2537], ["Co", "8n", 0, 0.1671, 0.2528], ["Al", "2d", 0, 0, 0.5], ["Al", "4i", 0, 0.3303, 0], ["Al", "4j", 0, 0.3333, 0.5]], "relaxed_in": "r²SCAN", "starting_structure": "a calculated one from the Alexandria database"}, "ground_state": {"method": "r²SCAN", "program": "dft", "energy_above_hull_meV_per_atom": 39, "magnetic_order": "antiferromagnetic"}, "notes_on_the_results": {"notes": ["With 2% less and more volume (steps of 0.02 in ln V), and the shape and atoms relaxed, in the same magnetic order, the pressure changes by +3.73 and −3.40 GPa, which is a bulk modulus of 178 GPa. Each 1% of volume changes a by 0.35%, b by 0.36% and c by 0.29%.", "The integral of the spin density's size, which is 0.52 μB per atom, changes by −4.54% when squeezed and by +4.66% when stretched, so d ln m/d ln V is 2.30."]}, "run_times": {"this_property": ["r²SCAN relaxation in a fixed cell, 8 runs (12 atoms, 576 k-points, spin-polarised): from 27 s (2 steps) to 50 s (3 steps) on 16 vCPUs (AMD EPYC), summing to 5.2 min."]}}